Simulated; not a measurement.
{"material": "amorphous SiO₂/largely crystalline HfO₂ with an oxide layer of 50% Al and 50% Dy", "family": "dipole layers between amorphous silica and largely crystalline hafnia", "design": {"dopant": "Al", "codopant": "Dy", "share": 50}, "added_cations_1e14_per_cm2": {"Al": 3.63, "Dy": 3.63}, "method": "Learned potentials made this structure. NEP89 quenched the two films, and PET-MAD relaxed them, and then, with every mass set to 25 u, melted the middle of the stack at 5000 K, held it at 3200 K for 4.5 ps, cooled it to 1400 K in 9 ps and then to 100 K, and relaxed it. r²SCAN in our DFT code at 500 eV (PAW, Γ point, dipole correction) then relaxed it for up to 12 steps, towards 0.12 eV/Å. Atoms tagged 0 stayed where the potentials put them, and those tagged 2 moved as one body. The undoped stacks' and crystalline oxides' values were calculated beforehand in our DFT code, with the same PAW files. A threshold shift is the vacuum step of a blank, which is the same stack with a layer of HfO₂, less this stack's. The learned potential is poor for open 4f shells, so it melted Y in place of Dy, and only the DFT relaxation tells the two apart. There Dy is trivalent, with its 4f electrons held in the core, so their levels are left out of the gap.", "check_against_measurements": "This method missed its check: for six elements, differences between mean shifts were 0.32 V off, where 0.25 was allowed and predicting no change gives 0.44. That supports a large change's direction, and not its size. The other quantities are unchecked. Measured with Al alone, in other stacks: +40 mV for each 10¹⁴/cm² (Suarez-Segovia et al., IEEE Electron Device Letters), and +0.12 V for 0.56 nm of its oxide (Zheng et al., IEEE Transactions on Electron Devices, 2022). Measured with Dy alone, in other stacks: about −0.25 V from a 1 nm cap, of which an unknown share reached the interface (Van Elshocht et al., Journal of Vacuum Science and Technology B 27, 209, 2009).", "limits": "There is no silicon channel, gate metal or fixed charge, and the layer was put at the interface by hand. The potentials have no explicit long-range electrostatics. PET-MAD's energies favour large dipoles more than r²SCAN's do, so it probably exaggerates differences between layers. The slab's free faces can set its gap. The melt's height is fixed by an assumed volume for each oxide, which the added thickness mostly repeats.", "note": "This is one small glass. Its step scatters from glass to glass by 0.6 to 1.2 V, depending on the layer, so only the mean of many is a prediction. A state's shares are as our DFT code divides it among the atoms, and another division would give other shares.", "caution": "Some of these results are doubtful; see the notes after them.", "zero_of_the_shifts": "The blank only adds HfO₂ to HfO₂, which should shift nothing, yet its vacuum step lies 0.26 ± 0.05 V from that of the stack with no layer, for an unknown cause. So the zero of these shifts is unsure by about that much, and those from the blank were mostly more negative than the measured ones. This layer's mean shift is negative from the blank and positive from the stack with no layer, so the calculation doesn't show which way it moves a threshold.", "threshold_shift_of_all_cells_V": {"mean": -0.203, "standard_error": 0.077, "cells": 127, "mean_from_the_stack_with_no_layer": 0.067}, "r2SCAN": {"vacuum_step_hafnia_less_silica_eV": -1.573, "slab_gap_eV": 3.677, "highest_filled_state_shares": {"O": 0.95, "Si": 0.0, "Hf": 0.0, "Dy": 0.0, "Al": 0.04}, "lowest_empty_state_shares": {"O": 0.39, "Si": 0.0, "Hf": 0.61, "Dy": 0.0, "Al": 0.0}, "threshold_shift_V": -0.43, "largest_force_left_eV_per_angstrom": 0.328, "dopants": {"Al": {"effective_coordination_number": 4.15, "oxygen_bond_angstrom": 1.801, "share_of_its_oxygens_on_Si": 0.33, "share_of_its_oxygens_on_Hf": 0.42}, "Dy": {"effective_coordination_number": 5.22, "oxygen_bond_angstrom": 2.292, "share_of_its_oxygens_on_Si": 0.43, "share_of_its_oxygens_on_Hf": 0.7}}, "Si_O_Si_bridges": 42, "oxygens_on_one_Si": 12, "O_O_bonds": 0}, "structure_from_the_learned_potentials": {"cell_angstrom": [10.5, 10.5, 30.0], "elements": "O O Si O Si Si Si O O O O Si O O O O O O O Si O Si O Si O Si Si O O Si O Si O O O O O Si O O Si O Si Si O O Si O O O O Si Si O O O Si O Si O O O O O O O O Si O Si Si O Hf O O Hf O Hf O O Hf O Hf O O O O O Hf Hf O O Hf O O O O Hf O O Hf O O O O O O O Hf Hf O O O O Hf O Hf O Hf Hf O O Hf Hf Hf O O Hf O O Hf O Hf O O O O Hf O Hf O O O O O O O Dy O Al O O Al O Dy Dy O Al O Dy O O Al O", "tags": "01110001101101101001010101101101101111000100010111111011000110001001110122111111122221211221121121211211112212212122222112221121222221112211212111111111111111111111", "positions_angstrom": [[1.367, 3.552, 9.464], [1.398, 5.364, 11.258], [6.735, 5.173, 10.022], [5.866, 2.585, 11.874], [2.68, 0.043, 7.669], [1.785, 3.06, 7.968], [7.221, 2.867, 6.353], [6.184, 7.048, 16.083], [8.964, 8.913, 11.404], [1.906, 1.447, 7.901], [3.742, 8.495, 15.869], [4.591, 9.979, 11.821], [5.672, 4.278, 9.056], [1.644, 9.343, 14.638], [3.55, 6.315, 11.996], [3.459, 10.0, 9.015], [1.508, 1.289, 13.991], [0.466, 3.497, 7.043], [2.461, 7.602, 8.995], [2.222, 2.72, 13.648], [6.526, 1.433, 5.952], [1.926, 10.3, 13.399], [8.234, 2.994, 7.705], [7.697, 10.007, 11.021], [9.153, 5.465, 6.975], [5.13, 6.385, 12.38], [8.332, 3.749, 15.036], [6.089, 9.77, 7.186], [6.219, 9.802, 11.816], [2.434, 9.508, 16.072], [8.081, 5.749, 9.294], [0.104, 8.975, 11.311], [1.314, 3.078, 12.288], [5.876, 3.805, 6.566], [9.818, 3.139, 14.938], [0.731, 10.23, 12.242], [5.912, 6.304, 10.907], [1.902, 3.889, 10.936], [10.291, 7.312, 8.288], [7.688, 7.738, 7.764], [4.943, 3.433, 7.877], [9.284, 0.456, 14.759], [8.811, 6.591, 8.096], [9.366, 3.856, 6.823], [3.839, 0.305, 6.522], [3.913, 8.685, 11.119], [5.399, 0.698, 6.918], [3.482, 3.468, 10.866], [2.384, 3.588, 14.971], [5.664, 4.965, 13.077], [3.524, 10.123, 13.096], [1.953, 6.476, 12.321], [6.666, 3.828, 12.493], [5.242, 8.067, 8.976], [7.489, 4.325, 11.203], [3.716, 2.39, 13.178], [3.756, 8.474, 9.547], [8.5, 3.417, 5.434], [6.584, 8.789, 8.353], [4.221, 0.869, 11.048], [1.016, 7.756, 11.872], [1.533, 9.385, 7.373], [3.312, 3.668, 7.666], [7.314, 9.8, 9.402], [6.804, 1.267, 18.533], [0.505, 9.265, 9.766], [5.182, 1.82, 8.108], [6.543, 2.468, 17.437], [8.356, 0.883, 11.492], [4.317, 2.336, 11.68], [1.046, 8.33, 8.552], [6.647, 9.631, 15.22], [8.384, 9.473, 23.032], [4.886, 0.409, 24.559], [6.51, 6.205, 18.899], [1.397, 9.902, 18.964], [1.031, 6.246, 17.11], [4.8, 5.133, 19.077], [4.848, 6.558, 20.635], [1.431, 6.653, 21.025], [9.933, 2.546, 20.319], [10.132, 5.341, 22.75], [1.38, 4.222, 23.036], [3.134, 0.085, 22.747], [3.132, 5.332, 22.741], [1.276, 9.199, 20.83], [10.134, 0.09, 22.74], [6.722, 9.106, 18.945], [1.362, 4.859, 18.634], [6.634, 6.808, 24.132], [1.382, 0.407, 24.56], [8.293, 6.569, 20.639], [3.245, 2.929, 16.739], [1.379, 2.849, 24.51], [3.542, 3.385, 18.787], [8.844, 6.353, 17.54], [4.879, 2.851, 24.514], [8.312, 5.199, 19.079], [3.132, 2.807, 22.554], [6.523, 3.695, 18.598], [6.644, 2.502, 20.453], [8.381, 5.661, 24.566], [2.71, 0.499, 16.664], [10.411, 0.886, 19.14], [1.342, 3.441, 20.517], [8.778, 0.052, 17.226], [10.132, 8.064, 22.553], [6.633, 8.062, 22.549], [6.582, 7.722, 20.424], [10.134, 6.811, 24.138], [4.883, 5.659, 24.555], [9.392, 3.356, 18.568], [10.134, 2.814, 22.552], [8.306, 3.87, 20.862], [3.134, 6.806, 24.129], [3.133, 8.058, 22.545], [10.135, 1.557, 24.134], [6.635, 0.09, 22.742], [6.634, 1.555, 24.137], [3.269, 2.437, 20.487], [8.29, 1.29, 20.588], [8.384, 0.408, 24.56], [1.383, 9.472, 23.031], [3.134, 1.556, 24.138], [10.164, 7.467, 20.594], [4.961, 3.926, 20.831], [8.383, 8.103, 24.506], [3.106, 7.586, 20.513], [4.882, 8.1, 24.503], [8.385, 2.849, 24.508], [4.883, 4.218, 23.035], [6.634, 5.337, 22.744], [8.384, 4.224, 23.038], [2.704, 0.836, 19.522], [7.724, 2.843, 16.351], [4.885, 9.1, 20.908], [1.385, 8.101, 24.504], [4.884, 9.472, 23.031], [5.03, 1.355, 20.571], [8.408, 10.238, 19.179], [1.385, 5.66, 24.561], [10.057, 8.551, 18.82], [6.628, 2.81, 22.557], [2.975, 5.989, 19.066], [8.128, 5.291, 15.151], [1.332, 3.186, 17.441], [9.046, 8.134, 15.898], [2.779, 6.303, 15.752], [1.226, 8.915, 17.043], [8.323, 9.784, 15.651], [5.305, 7.576, 13.45], [5.143, 2.187, 16.748], [7.862, 6.737, 16.103], [8.463, 9.095, 20.911], [9.602, 1.589, 13.091], [9.994, 1.894, 16.794], [3.928, 4.819, 16.861], [10.259, 7.606, 17.192], [10.276, 5.641, 19.508], [4.788, 10.262, 19.042], [7.678, 3.199, 13.615], [3.135, 8.791, 18.887], [5.543, 8.301, 15.097], [1.812, 6.257, 13.886]]}, "structure_after_r2SCAN": {"cell_angstrom": [10.5, 10.5, 30.0], "elements": "O O Si O Si Si Si O O O O Si O O O O O O O Si O Si O Si O Si Si O O Si O Si O O O O O Si O O Si O Si Si O O Si O O O O Si Si O O O Si O Si O O O O O O O O Si O Si Si O Hf O O Hf O Hf O O Hf O Hf O O O O O Hf Hf O O Hf O O O O Hf O O Hf O O O O O O O Hf Hf O O O O Hf O Hf O Hf Hf O O Hf Hf Hf O O Hf O O Hf O Hf O O O O Hf O Hf O O O O O O O Dy O Al O O Al O Dy Dy O Al O Dy O O Al O", "tags": "01110001101101101001010101101101101111000100010111111011000110001001110122111111122221211221121121211211112212212122222112221121222221112211212111111111111111111111", "positions_angstrom": [[1.367, 3.552, 9.464], [1.291, 5.141, 11.479], [6.759, 5.116, 10.01], [5.798, 2.446, 11.706], [2.68, 0.043, 7.669], [1.785, 3.06, 7.968], [7.221, 2.867, 6.353], [5.809, 6.518, 16.011], [8.969, 8.818, 11.381], [1.906, 1.447, 7.901], [3.582, 8.112, 15.746], [4.592, 9.82, 11.886], [5.672, 4.278, 9.056], [1.478, 8.934, 14.368], [3.502, 6.146, 11.919], [3.459, 10.0, 9.015], [1.55, 1.012, 14.084], [0.466, 3.497, 7.043], [2.461, 7.602, 8.995], [2.15, 2.486, 13.639], [6.526, 1.433, 5.952], [1.933, 10.063, 13.36], [8.234, 2.994, 7.705], [7.685, 9.907, 11.016], [9.153, 5.465, 6.975], [5.084, 6.19, 12.312], [7.911, 2.99, 15.095], [6.089, 9.77, 7.186], [6.217, 9.667, 11.822], [2.092, 8.778, 15.853], [8.081, 5.749, 9.294], [0.115, 8.851, 11.294], [1.25, 2.763, 12.273], [5.876, 3.805, 6.566], [9.438, 2.462, 15.078], [0.772, 10.127, 12.177], [5.916, 6.22, 10.884], [1.819, 3.723, 10.992], [10.291, 7.312, 8.288], [7.688, 7.738, 7.764], [4.943, 3.433, 7.877], [9.216, -0.247, 14.585], [8.811, 6.591, 8.096], [9.366, 3.856, 6.823], [3.839, 0.305, 6.522], [3.881, 8.584, 11.125], [5.399, 0.698, 6.918], [3.394, 3.301, 10.897], [2.171, 3.337, 14.978], [5.633, 4.758, 12.975], [3.552, 9.924, 13.187], [1.939, 6.324, 12.408], [6.642, 3.622, 12.385], [5.242, 8.067, 8.976], [7.498, 4.2, 11.149], [3.685, 2.256, 13.215], [3.756, 8.474, 9.547], [8.5, 3.417, 5.434], [6.584, 8.789, 8.353], [4.128, 0.689, 11.13], [1.0, 7.601, 11.859], [1.533, 9.385, 7.373], [3.312, 3.668, 7.666], [7.314, 9.8, 9.402], [6.656, 0.292, 18.29], [0.505, 9.265, 9.766], [5.182, 1.82, 8.108], [6.173, 1.452, 17.238], [8.313, 0.788, 11.476], [4.247, 2.179, 11.689], [1.046, 8.33, 8.552], [6.51, 9.137, 15.3], [8.197, 8.388, 22.758], [4.699, -0.676, 24.286], [6.346, 5.295, 18.576], [1.219, 9.008, 18.662], [0.797, 5.318, 17.059], [4.667, 4.242, 18.854], [4.678, 5.608, 20.399], [1.344, 5.574, 20.361], [9.748, 1.66, 20.055], [9.944, 4.256, 22.477], [1.193, 3.137, 22.762], [2.947, -1.0, 22.474], [2.945, 4.247, 22.468], [1.175, 8.152, 20.563], [9.947, -0.995, 22.466], [6.588, 8.188, 18.702], [1.292, 4.157, 18.644], [6.447, 5.723, 23.859], [1.195, -0.678, 24.287], [8.084, 5.583, 20.365], [3.0, 2.269, 16.645], [1.192, 1.764, 24.237], [3.175, 2.735, 18.678], [8.651, 5.638, 17.481], [4.692, 1.766, 24.241], [8.101, 4.194, 18.771], [2.945, 1.722, 22.28], [6.234, 2.706, 18.363], [6.477, 1.513, 20.197], [8.194, 4.576, 24.293], [1.86, -0.335, 16.706], [10.292, -0.021, 19.038], [1.162, 2.514, 20.443], [8.807, -0.81, 17.066], [9.946, 6.979, 22.28], [6.446, 6.977, 22.276], [6.423, 6.766, 20.14], [9.947, 5.726, 23.865], [4.696, 4.574, 24.282], [9.028, 2.294, 18.264], [9.947, 1.729, 22.279], [8.071, 2.906, 20.601], [2.947, 5.721, 23.855], [2.946, 6.973, 22.272], [9.948, 0.472, 23.86], [6.448, -0.996, 22.469], [6.447, 0.47, 23.864], [3.088, 1.514, 20.247], [8.134, 0.331, 20.376], [8.197, -0.678, 24.286], [1.196, 8.387, 22.758], [2.946, 0.47, 23.865], [9.948, 6.455, 20.288], [4.791, 2.94, 20.601], [8.196, 7.018, 24.232], [2.996, 6.751, 20.156], [4.695, 7.015, 24.23], [8.198, 1.764, 24.234], [4.696, 3.132, 22.762], [6.447, 4.252, 22.47], [8.196, 3.139, 22.764], [2.517, -0.056, 19.291], [7.077, 1.854, 15.972], [4.693, 8.133, 20.609], [1.198, 7.016, 24.231], [4.698, 8.386, 22.758], [4.842, 0.403, 20.279], [8.264, 9.327, 18.96], [1.198, 4.575, 24.288], [9.952, 7.656, 18.587], [6.441, 1.725, 22.283], [3.013, 5.365, 18.504], [7.554, 4.438, 15.536], [1.138, 2.458, 17.36], [8.758, 7.314, 15.722], [2.741, 5.692, 15.964], [1.078, 7.796, 16.666], [8.236, 9.066, 15.488], [5.28, 7.377, 13.359], [4.642, 1.039, 16.908], [7.463, 6.053, 16.177], [8.314, 8.078, 20.639], [9.551, 1.202, 13.136], [10.048, 0.996, 16.642], [4.013, 3.923, 16.692], [10.055, 6.704, 16.948], [9.991, 4.497, 19.386], [4.653, 9.387, 18.718], [7.574, 2.856, 13.484], [2.971, 7.979, 18.552], [5.342, 7.889, 15.06], [1.943, 6.115, 13.988]]}, "notes_on_the_results": {"known_limit": "Where our DFT code holds a lanthanide's 4f shell in the core, it uses pslibrary's PAW files with an added f projector. That projector was set by agreement with VASP, so a repeat in VASP isn't wholly independent. "}, "run_times": ["melt and quench of 2 cells with the learned potential PET-MAD, 64 runs (164 atoms): 2,225 to 6,183 s each on 4 vCPUs (AMD EPYC, Intel Xeon).", "r²SCAN relaxation in our DFT code, 128 runs (164 atoms): 113 to 864 s each on 16 vCPUs (AMD EPYC, Intel Xeon).", "HSE06 single point in our DFT code, 4 runs (164 atoms): 510 to 821 s each on 16 vCPUs (AMD EPYC, Intel Xeon)."]}